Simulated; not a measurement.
{"formula": "Y8SiTe4Se3", "space_group": "R-3m", "property": "plasma frequency and Fermi velocity", "method": {"name": "r²SCAN+rVV10", "program": "The DFT code and BoltzTraP2 26.3.1", "known_error": "In our tests on 28 metals, its plasma frequencies missed the measured ones by 13% in the median and were mostly too high, most of all in the magnets Fe and FeSn, at 1.7 and 2.6 times the measured."}, "notes": ["BoltzTraP2 interpolated the bands from 1024 irreducible k-points. The sums over the Fermi surface are at 300 K, without spin–orbit coupling. The plasma frequency is Drude's, unscreened. All electrons are taken to have one mean free path λ, which isn't calculated. Correlations that make electrons heavier are left out."], "values": {"plasma_frequency_eV": 3.13, "rms_fermi_velocity_1e5_m_per_s": 5.2, "resistivity_times_mean_free_path_1e-16_ohm_m2": 27.7, "lowest_plasma_frequency_eV": 2.4, "highest_plasma_frequency_eV": 3.44, "resistivity_times_mean_free_path_along_best_axis_1e-16_ohm_m2": 23.3, "resistivity_times_mean_free_path_along_worst_axis_1e-16_ohm_m2": 44.2}, "structure": {"cell": {"a": 8.347, "c": 21.091}, "sites": [["Y", "6c", 0, 0, 0.2608], ["Y", "18h", 0.1615, 0.8385, 0.0719], ["Si", "3a", 0, 0, 0], ["Te", "3b", 0, 0, 0.5], ["Te", "9d", 0.5, 0, 0.5], ["Se", "9e", 0.5, 0, 0]], "relaxed_in": "r²SCAN+rVV10", "starting_structure": "a calculated one from the Alexandria database"}, "ground_state": {"method": "r²SCAN+rVV10", "program": "dft", "energy_above_hull_meV_per_atom": 12, "magnetic_order": "none"}, "notes_on_the_results": {"notes": ["The plasma frequency is 3.44 eV in the ab plane and 2.40 along c, with a root mean square of 3.13. On their own k-mesh, these sums have 0.37 states per eV and atom at the Fermi level.", "The resistivity times λ is 23.3 × 10⁻¹⁶ Ω m² in the ab plane and 44.2 along c, with a harmonic mean of 27.7."]}, "run_times": {"this_property": ["r²SCAN+rVV10 single point with band energies, 9 runs (16 atoms, 5×5×5 k-mesh): from 11 s (bands at 32 k-points) to 1.7 min (bands at 1,024 k-points) on 16 vCPUs (AMD EPYC), summing to 5.7 min.", "BoltzTraP2, band interpolation and Boltzmann transport, 5 runs (16 atoms, 6 bands): from 3 s (32 irreducible k-points) to 13 s (1,024 irreducible k-points) on 4 vCPUs (AMD EPYC), summing to 27 s.", "Together these used 93 vCPU-minutes."]}}